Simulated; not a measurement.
{"formula": "Na2SbBr5", "space_group": "C2", "property": "refractive index and optical absorption", "method": {"name": "r²SCAN+rVV10 by independent particles, moved to HSE06's gap, without excitons, local fields, phonons or spin–orbit coupling", "program": "dft", "known_error": "In our tests on 54 crystals with direct gaps over 1.2 eV, it missed the refractive index measured below the gap by 3% on average, while Abbe numbers were about a quarter too high, and absorption near the edge was often only half the measured."}, "notes": ["If p, d or f levels of Sb form a band edge, spin–orbit coupling mixes them, which can shrink the spread between polarisations.", "The onsets share the error of HSE06's gap. In our tests on 31 oxides and halides of Zn, Cd, Ga, In, Ge, Sn or Sb, HSE06's gap was nearly always narrower than the measured one, by 0.55 eV on average.", "Coordinates of k are in the reciprocal axes of the conventional cell.", "The remaining notes are on the crystal's structure and ground state.", "The gap of a halide in r²SCAN+rVV10 is typically 25 to 35% too narrow, by our tests."], "caution": "Some of these results are doubtful; see the notes after them.", "structure": {"cell": {"a": 13.133, "b": 5.863, "c": 9.066, "beta": 134.36}, "sites": [["Na", "4c", 0.1904, 0, 0.7846], ["Sb", "2a", 0, 0.0008, 0], ["Br", "2a", 0, 0.4519, 0], ["Br", "4c", 0.0921, 0.9968, 0.3819], ["Br", "4c", 0.2161, 0.5007, 0.8101]], "relaxed_in": "r²SCAN+rVV10", "starting_structure": "a calculated one from the Alexandria database"}, "values": {"refractive_index_at_long_wavelengths": 2.13, "electronic_permittivity": 4.53, "refractive_index_at_589_nm": 2.91, "refractive_index_at_589_nm_by_polarisation": {"nearly perpendicular to the bc plane": 2.18, "at 5° from c": 2.24, "along b": 4.3}, "birefringence_at_long_wavelengths": 0.172, "birefringence_at_589_nm": 2.116, "abbe_number": null, "onset_of_direct_absorption_at_1_per_μm_eV": 2.03, "onset_above_band_gap_eV": 0.06, "onset_of_direct_absorption_at_10_per_μm_eV": 2.08, "direct_absorption_at_589_nm_per_μm": 15, "efficiency_of_an_ideal_solar_cell_0.5_μm_thick_by_direct_absorption_percent": 21.2}, "ground_state": {"method": "r²SCAN+rVV10", "program": "dft", "energy_above_hull_meV_per_atom": 50, "magnetic_order": "none"}, "notes_on_the_results": {"notes": ["Every transition is moved up by 0.40 eV, which makes the least direct gap 2.03 eV, as in HSE06. The band gap in HSE06 is 1.97 eV, and without phonons nothing is absorbed between the two.", "The transition across r²SCAN+rVV10's least direct gap, at a point near k = (0, 0.5, 0.5), is allowed: its Kane energy 2|p|²/m is 1.70 eV, as a mean over polarisations.", "Some polarisation reaches 1 per μm at 2.03 eV, and at 3.05 eV all of them do, a spread of 1.02 eV. The first polarisation lies along b and the last at 25° from a, 90° apart.", "Up to 9 eV, the mean ε₂, smoothed by 0.1 eV, has peaks of 3.8 at 2.2 eV, 6.7 at 4.5 eV and 6.3 at 5.8 eV.", "Light of 589 nm lies above the direct gap, so the index there is the real part of a complex one, which we haven't tested and which can change fast with the wavelength. The mean index doesn't rise from 656 nm to 486, where it is 2.47 and 1.93, so it has no Abbe number.", "The mean indices, the absorption, its onsets and the efficiency are from n and k averaged over the three principal polarisations, whose permittivities are the eigenvalues of the complex tensor. The electronic permittivity is the mean of those eigenvalues in the static limit, and so needn't be the mean index squared. At 589 nm the three polarisations have indices of 2.18, 2.24 and 4.30, and coefficients 4πk/λ of 0.11, 0.23 and 44 per μm. The onsets that are given for single polarisations are for linear ones, which needn't be these. Where the polarisations differ much, a real film or powder can be far from their mean, depending on its grains' size and orientation.", "Sunlight (AM1.5G) offers 15.2 mA/cm² above the band gap of 1.97 eV, of which a film 500 nm thick on a mirror, with no reflection at its front, absorbs 13.8 by direct transitions. With only the radiative loss of a perfect absorber with that gap, a film's efficiency would be 21.2%.", "Spin–orbit coupling, which is left out, narrows the least direct gap by 0.06 eV, and may move the onsets by as much."]}, "run_times": {"this_property": ["HSE06 single point with band energies (8 atoms, 45 k-points, bands at 6 k-points): 19 s on 16 vCPUs (Intel Xeon).", "r²SCAN+rVV10 single point with independent-particle optics (8 atoms, 72 k-points, 36-point k-mesh for the optics, 78 bands, k·p interpolation between the k-points): 79 s on 4 vCPUs (Intel Xeon).", "r²SCAN+rVV10 single point with independent-particle optics (8 atoms, 72 k-points, 1 k-point for the optics, 16 empty bands): 57 s on 4 vCPUs (Intel Xeon).", "Together these used 14 vCPU-minutes."]}}